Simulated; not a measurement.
{"formula": "ZrTi4Rh5", "space_group": "P4/mmm", "property": "Bader charges", "method": {"name": "r²SCAN, with Bader's analysis of the density", "program": "our DFT code", "known_error": "In our tests on over 100 crystals, our DFT code's and VASP's mean charges of an element differed by 0.01 e in the median, and by about 0.3 e at most, in perchlorates, where our DFT code's match a calculation with all the electrons."}, "notes": ["Sites are numbered by element in the order of the structure's list, and are given only where an element's atoms differ by 0.05 e or more.", "A Bader charge is not an oxidation state: in a salt it's usually smaller, and in an alloy it also counts how the atoms share the space.", "Our own script averages the atoms' charges, and gives any maximum of the density on a bond between two like atoms of a non-metal or metalloid to those atoms.", "Electrons between the atoms, as in an electride, count as an atom's unless the density has a maximum there."], "structure": {"cell": {"a": 3.069, "c": 16.267}, "sites": [["Zr", "1a", 0, 0, 0], ["Ti", "2g", 0, 0, 0.2112], ["Ti", "2g", 0, 0, 0.405], ["Rh", "1d", 0.5, 0.5, 0.5], ["Rh", "2h", 0.5, 0.5, 0.1247], ["Rh", "2h", 0.5, 0.5, 0.3105]], "relaxed_in": "r²SCAN", "starting_structure": "a calculated one from the Alexandria database"}, "values": {"mean_charges_e": {"Zr": 1.38, "Ti": 1.47, "Rh": -1.45}, "charges_of_unlike_sites_e": {"Rh1": -1.46, "Rh2": -1.48, "Rh3": -1.42}, "mean_basin_volumes_Å3": {"Zr": 14.9, "Ti": 9.3, "Rh": 20.2}}, "ground_state": {"method": "r²SCAN", "program": "our DFT code", "energy_above_hull_meV_per_atom": 35, "magnetic_order": "none"}, "run_times": {"this_property": ["Our DFT code, r²SCAN single point with Bader charges (10 atoms, 576 k-points): 35 s on 4 vCPUs (AMD EPYC)."]}}